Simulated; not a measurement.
{"property": "hyperfine couplings of a paramagnetic defect, as ESR and ENDOR would see them", "host": "α-quartz SiO₂", "formula": "SiO2", "defect": "S on a site of O next to S on a site of O", "symbol": "S_O–S_O", "charge": 1, "spin_S": "1/2", "method": "Every coupling is calculated by DFT, and not measured, in the plane-wave PAW program VASP 6.6.1 (a patched build), with the tensors as in Szász, Hornos, Marsman and Gali (Phys. Rev. B 88, 075202). Each is under its method's name: the screened hybrid HSE06; DD-PBE0, an unscreened hybrid with a share of 1/ε∞ = 0.417 of exact exchange (with ε∞ from r²SCAN in our DFT code); the meta-GGA r²SCAN; or the GGA PBEsol. With less exact exchange a trapped carrier tends to spread further. The cell has 144 sites, on r²SCAN's lattice from our DFT code, with the Γ point alone, a cutoff of 400 eV and the PAW files O, S_GW and Si_GW. The starting structure and the spin came from an earlier search over sites, shapes and spins, in r²SCAN and HSE06 in our DFT code. HSE06 relaxed it at that spin, aiming at forces under 0.05 eV/Å. Each method was then made self-consistent at that one structure and spin, from HSE06's orbitals. The contact term includes VASP's perturbative term for the core's polarisation at O, which VASP finds with a GGA's potential in every method. It leaves out the frozen core's polarisation at S and Si. The calculation is scalar-relativistic, with no spin–orbit coupling, and so has no g shift and no orbital term. It has no vibrations either. Nuclear spins, moments and abundances are from EasySpin's table, after Stone (IAEA INDC(NDS)-0658 and 0650).", "lab_check": "For nuclei other than transition-metal guests' own, the method passed its check against 73 measured couplings of 45 centres: HSE06's median error in a coupling's size was 7%, with 65 within 30%. DD-PBE0's was 7%, r²SCAN's 10% and PBEsol's 19%. HSE06's median error in 16 measured quadrupole couplings' sizes was 8%, and 58 of 71 centres had the point group of their source's model. Signs weren't checked, and many of the measured values were read from abstracts or from others' tables. Another 8 measured centres have no finished calculation.", "known_error": "In tests in HSE06 on a few centres, the largest coupling of the atom with the most spin changed by up to 7% in a cell twice as large (5 centres, in SiC, AlN, Si₃N₄ and HfO₂), by up to 3% with a higher cutoff and finer grids (9 centres), and by under 1% when relaxed further (10). In the first two of those tests, weaker couplings changed by up to 11% and 6%. All of those were at the Γ point. For five more centres in smaller cells of InGaZnO₄, In₂O₃ and ZnO, three of them at a mean-value point, the higher cutoff and finer grids changed none by over 4%. In narrower gaps the spin reaches further, and the errors are larger: for Se⁺ in Si, in PBEsol, 512 sites on a mesh changed the nearest Si's coupling by about 20%, and a weaker one by over a factor of two. Each PAW file was tested on a few small radicals or free ions, against all-electron X2C in PySCF in the same functional, with the coupling's operator by our own code. Each isotope below has VASP's error in a for the worst test with s-like spin, and for the worst with pure p or d spin, whose a comes from polarisation alone, where there was such a test. Those errors are percentages of the all-electron HSE06 value, and a positive one lies on the side away from zero. With p or d spin, much of r²SCAN's and PBEsol's difference from HSE06 in a is this error in the core's treatment, so b and the atoms' spins compare the functionals more fairly. The field gradients weren't tested in that way. Quadrupole couplings of B, Zn, Ga, Ge and In may be somewhat off. Searching 61 defects again, with three times the random moves, found a lower state at 7 of their 183 stable charges (4%).", "definitions": "Couplings are for H = S·A·I, with the state's whole spin S, and include the sign of the isotope's magnetic moment. The isotropic part a is the contact term. The axial part b is half of the dipolar principal value of largest size, so an axial tensor has a + 2b along its axis and a − b across it. At g = 2, 28.0 MHz splits a line by 1 mT. Vzz is the electric field gradient's principal value of largest size, and η is |Vxx − Vyy|/|Vzz|. In the methods other than HSE06, b and Vzz are from the principal values whose axes lie nearest to HSE06's. An atom's spin is the net spin, in electrons, of all the space that is nearer to it than to any other atom, so a vacancy's is shared among its neighbours. The parts by angular momentum are those within its PAW sphere, which misses much of a diffuse orbital and can take in some of a neighbour's. Places are in Å from the defect's middle. They and the axes are in the Cartesian frame of the primitive cell below. A small v is a vacancy.", "structure_in_HSE06": {"in_words": "One S lies 0.61 Å from a 2-fold site of O, with 2 Si at 2.13 to 2.15 Å and 1 S at 2.72 Å. One S lies 0.61 Å from a 2-fold site of O, with 2 Si at 2.13 to 2.15 Å and 1 S at 2.72 Å. Those two atoms are 2.72 Å apart.", "atoms_as_element_x_y_z_spin": ["S -0.21 -0.12 1.34 0.44", "S 0.21 0.12 -1.34 0.44", "Si -2.05 -1.03 0.74 0.00", "Si 1.91 1.26 -0.74 0.00", "Si 0.68 -1.42 -2.76 0.01", "Si 0.90 -1.30 2.76 0.01"]}, "spin_on_all_atoms_by_element": {"HSE06": {"O": 0.09, "S": 0.88, "Si": 0.03}, "DD-PBE0": {"O": 0.08, "S": 0.9, "Si": 0.02}, "r²SCAN": {"O": 0.11, "S": 0.87, "Si": 0.02}, "PBEsol": {"O": 0.13, "S": 0.83, "Si": 0.04}}, "isotopes": {"³³S": {"I": "3/2", "γ/2π_MHz/T": 3.272, "Q_barn": -0.0678, "natural_abundance_percent": 0.76, "tests_on_radicals": {"with s-like spin": {"all_electron_a_in_HSE06_MHz": 230, "VASP's_error_percent": {"HSE06": 1, "r²SCAN": -3, "PBEsol": 3}}, "with pure p spin": {"all_electron_a_in_HSE06_MHz": 34.3, "VASP's_error_percent": {"HSE06": -1, "r²SCAN": -18, "PBEsol": 18}}, "VASP's_error_in_b_in_HSE06_percent": 0}}, "¹⁷O": {"I": "5/2", "γ/2π_MHz/T": -5.774, "Q_barn": -0.0256, "natural_abundance_percent": 0.038, "tests_on_radicals": {"with s-like spin": {"all_electron_a_in_HSE06_MHz": -275, "VASP's_error_percent": {"HSE06": 3, "r²SCAN": 15, "PBEsol": 6}}, "with pure p spin": {"all_electron_a_in_HSE06_MHz": -58.8, "VASP's_error_percent": {"HSE06": 5, "r²SCAN": 69, "PBEsol": 19}}, "VASP's_error_in_b_in_HSE06_percent": 2}}, "²⁹Si": {"I": "1/2", "γ/2π_MHz/T": -8.465, "natural_abundance_percent": 4.6832, "tests_on_radicals": {"with s-like spin": {"all_electron_a_in_HSE06_MHz": -416, "VASP's_error_percent": {"HSE06": 1, "r²SCAN": -5, "PBEsol": 2}}, "with pure p spin": {"all_electron_a_in_HSE06_MHz": -145, "VASP's_error_percent": {"HSE06": 3, "r²SCAN": -15, "PBEsol": 8}}, "VASP's_error_in_b_in_HSE06_percent": -1}}}, "about_the_shells": "No symmetry was imposed on the runs. The approximate point group has those of the crystal's operations that keep the nearby atoms within 0.07 Å (0.2 Å in a flexible network, if its bonds match), and the main spins and their couplings within 15%, in HSE06 or on a mesh if one was run. Spins and tensors are averaged over it, since the supercell and its k-point often have less symmetry than the defect. Where they split like nuclei by more than that, the group found is too low. A shell is the nuclei of one element that lie about as far from the defect's middle and whose principal values match within about 5% of the largest, by symmetry or by chance. Its values are their mean, and its place, neighbours and axis are those of one of them. Only the defect's own atoms, those with the most spin and the most strongly coupled are given, and none that lies nearly as close to the defect's image in the next cell. The values are for one frozen structure, whose spin can be gathered on fewer atoms than ESR finds. A real centre that hops or tunnels between like distortions shows their average, and one on another of the host's sites may differ.", "approximate_point_group": "C2", "shells": [{"nucleus": "³³S", "count": 2, "role": "the defect's own and the one with the most spin in HSE06", "place_Å": "-0.21 -0.12 1.34", "neighbours": "2 Si at 2.13 to 2.15 Å", "spin_on_each_atom": {"HSE06": 0.441, "DD-PBE0": 0.45, "r²SCAN": 0.436, "PBEsol": 0.418}, "spin_in_its_sphere_in_HSE06": {"s": 0.019, "p": 0.285, "d": 0.003}, "isotropic_a_MHz": {"HSE06": 64.8, "DD-PBE0": 76.5, "r²SCAN": 78.3, "PBEsol": 51.8}, "axial_b_MHz": {"HSE06": 46.7, "DD-PBE0": 48.0, "r²SCAN": 45.4, "PBEsol": 43.6}, "principal_values_in_HSE06_MHz": [158, 18.6, 17.6], "axis_of_b_in_HSE06": "-0.45 0.19 0.87", "quadrupole_coupling_eQVzz/h_MHz": {"HSE06": 15.2, "DD-PBE0": 15.8, "r²SCAN": 14.3, "PBEsol": 13.8}, "η_in_HSE06": 0.65}, {"nucleus": "¹⁷O", "count": 2, "place_Å": "0.96 -0.26 3.97", "from_the_nearest_atom_with_the_most_spin_Å": 2.89, "neighbours": "2 Si at 1.60 to 1.62 Å", "spin_on_each_atom": {"HSE06": 0.022, "DD-PBE0": 0.019, "r²SCAN": 0.025, "PBEsol": 0.028}, "spin_in_its_sphere_in_HSE06": {"s": 0.001, "p": 0.016}, "isotropic_a_MHz": {"HSE06": -9.64, "DD-PBE0": -10.2, "r²SCAN": -11.0, "PBEsol": -8.66}, "core's_part_of_a_in_HSE06_MHz": 2.69, "axial_b_MHz": {"HSE06": -3.6, "DD-PBE0": -3.22, "r²SCAN": -4.27, "PBEsol": -4.37}, "principal_values_in_HSE06_MHz": [-16.8, -6.07, -6.01], "axis_of_b_in_HSE06": "0.68 -0.23 0.69", "quadrupole_coupling_eQVzz/h_MHz": {"HSE06": -5.15, "DD-PBE0": -5.27, "r²SCAN": -4.89, "PBEsol": -4.81}, "η_in_HSE06": 0.17}, {"nucleus": "²⁹Si", "count": 2, "place_Å": "-2.05 -1.03 0.74", "from_the_nearest_atom_with_the_most_spin_Å": 2.13, "neighbours": "3 O at 1.59 to 1.60 Å and 1 S at 2.13 Å", "spin_on_each_atom": {"HSE06": 0.0, "DD-PBE0": -0.001, "r²SCAN": -0.001, "PBEsol": 0.003}, "spin_in_its_sphere_in_HSE06": {"s": -0.002, "p": -0.002}, "isotropic_a_MHz": {"HSE06": 13.5, "DD-PBE0": 15.0, "r²SCAN": 15.2, "PBEsol": 11.2}, "axial_b_MHz": {"HSE06": -0.66, "DD-PBE0": -0.7, "r²SCAN": -0.74, "PBEsol": -0.59}, "principal_values_in_HSE06_MHz": [14.7, 13.6, 12.2]}, {"nucleus": "¹⁷O", "count": 2, "place_Å": "-2.83 -1.55 2.04", "from_the_nearest_atom_with_the_most_spin_Å": 3.06, "neighbours": "2 Si at 1.60 to 1.63 Å", "spin_on_each_atom": {"HSE06": 0.007, "DD-PBE0": 0.006, "r²SCAN": 0.008, "PBEsol": 0.009}, "spin_in_its_sphere_in_HSE06": {"p": 0.004}, "isotropic_a_MHz": {"HSE06": -2.13, "DD-PBE0": -1.97, "r²SCAN": -2.43, "PBEsol": -2.42}, "core's_part_of_a_in_HSE06_MHz": 0.71, "axial_b_MHz": {"HSE06": -1.03, "DD-PBE0": -0.91, "r²SCAN": -1.25, "PBEsol": -1.29}, "principal_values_in_HSE06_MHz": [-4.19, -1.13, -1.06], "axis_of_b_in_HSE06": "0.72 0.65 0.23", "quadrupole_coupling_eQVzz/h_MHz": {"HSE06": -5.19, "DD-PBE0": -5.29, "r²SCAN": -4.96, "PBEsol": -4.9}, "η_in_HSE06": 0.24}, {"nucleus": "¹⁷O", "count": 2, "place_Å": "-2.26 1.71 3.30", "from_the_nearest_atom_with_the_most_spin_Å": 3.38, "neighbours": "2 Si at 1.61 to 1.62 Å", "spin_on_each_atom": {"HSE06": 0.007, "DD-PBE0": 0.006, "r²SCAN": 0.007, "PBEsol": 0.008}, "spin_in_its_sphere_in_HSE06": {"p": 0.003}, "isotropic_a_MHz": {"HSE06": -2.7, "DD-PBE0": -2.59, "r²SCAN": -3.53, "PBEsol": -2.96}, "core's_part_of_a_in_HSE06_MHz": 0.46, "axial_b_MHz": {"HSE06": -0.74, "DD-PBE0": -0.66, "r²SCAN": -0.92, "PBEsol": -0.93}, "principal_values_in_HSE06_MHz": [-4.18, -1.96, -1.95], "axis_of_b_in_HSE06": "-0.54 0.69 0.49", "quadrupole_coupling_eQVzz/h_MHz": {"HSE06": -5.37, "DD-PBE0": -5.46, "r²SCAN": -5.13, "PBEsol": -5.09}, "η_in_HSE06": 0.26}, {"nucleus": "¹⁷O", "count": 2, "place_Å": "2.20 -1.45 -3.23", "from_the_nearest_atom_with_the_most_spin_Å": 3.17, "neighbours": "2 Si at 1.59 to 1.63 Å", "spin_on_each_atom": {"HSE06": 0.004, "DD-PBE0": 0.004, "r²SCAN": 0.005, "PBEsol": 0.005}, "spin_in_its_sphere_in_HSE06": {"p": 0.003}, "isotropic_a_MHz": {"HSE06": -0.61, "DD-PBE0": -0.72, "r²SCAN": -0.44, "PBEsol": -0.37}, "core's_part_of_a_in_HSE06_MHz": 0.58, "axial_b_MHz": {"HSE06": -0.86, "DD-PBE0": -0.81, "r²SCAN": -0.99, "PBEsol": -0.96}, "principal_values_in_HSE06_MHz": [-2.33, 0.3, 0.21], "axis_of_b_in_HSE06": "-0.55 0.81 0.22", "quadrupole_coupling_eQVzz/h_MHz": {"HSE06": -5.41, "DD-PBE0": -5.51, "r²SCAN": -5.17, "PBEsol": -5.11}, "η_in_HSE06": 0.11}, {"nucleus": "²⁹Si", "count": 2, "place_Å": "0.68 -1.42 -2.76", "from_the_nearest_atom_with_the_most_spin_Å": 2.15, "neighbours": "3 O at 1.59 to 1.60 Å and 1 S at 2.15 Å", "spin_on_each_atom": {"HSE06": 0.013, "DD-PBE0": 0.013, "r²SCAN": 0.01, "PBEsol": 0.014}, "spin_in_its_sphere_in_HSE06": {"d": 0.002}, "isotropic_a_MHz": {"HSE06": 0.67, "DD-PBE0": 1.31, "r²SCAN": 3.59, "PBEsol": -0.44}, "axial_b_MHz": {"HSE06": -1.15, "DD-PBE0": -1.21, "r²SCAN": -1.03, "PBEsol": -1.03}, "principal_values_in_HSE06_MHz": [2.01, -1.63, 1.61], "axis_of_b_in_HSE06": "-0.05 0.98 0.20"}, {"nucleus": "¹⁷O", "count": 2, "place_Å": "2.77 0.45 0.34", "from_the_nearest_atom_with_the_most_spin_Å": 3.08, "neighbours": "2 Si at 1.60 to 1.62 Å", "spin_on_each_atom": {"HSE06": 0.002, "DD-PBE0": 0.001, "r²SCAN": 0.002, "PBEsol": 0.003}, "spin_in_its_sphere_in_HSE06": {"p": 0.001}, "isotropic_a_MHz": {"HSE06": 0.99, "DD-PBE0": 1.17, "r²SCAN": 0.72, "PBEsol": 0.78}, "core's_part_of_a_in_HSE06_MHz": 0.14, "axial_b_MHz": {"HSE06": -0.39, "DD-PBE0": -0.35, "r²SCAN": -0.46, "PBEsol": -0.5}, "principal_values_in_HSE06_MHz": [1.47, 1.29, 0.21], "axis_of_b_in_HSE06": "0.28 0.40 0.87", "quadrupole_coupling_eQVzz/h_MHz": {"HSE06": -5.52, "DD-PBE0": -5.63, "r²SCAN": -5.28, "PBEsol": -5.22}, "η_in_HSE06": 0.21}], "agreement_between_methods": {"about": "Each is against HSE06. The overlap is 1 − Σ|s − s′|/Σ(|s| + |s′|) over all atoms, and is 1 where their spins are the same. The counts and the mean are over the shells above that have a principal value of 5 MHz or more in HSE06, and the mean is of the changes' sizes, in the principal value whose axis lies nearest to that of HSE06's largest.", "DD-PBE0": {"overlap_of_the_atoms'_spins": 0.98, "shells_with_the_same_sign_of_a": "3 of 3", "same_strongest_shell": true, "mean_change_in_the_largest_principal_value_percent": 7}, "r²SCAN": {"overlap_of_the_atoms'_spins": 0.98, "shells_with_the_same_sign_of_a": "3 of 3", "same_strongest_shell": true, "mean_change_in_the_largest_principal_value_percent": 12}, "PBEsol": {"overlap_of_the_atoms'_spins": 0.95, "shells_with_the_same_sign_of_a": "3 of 3", "same_strongest_shell": true, "mean_change_in_the_largest_principal_value_percent": 11}}, "host_crystal": {"space_group": "P3_221", "primitive_cell_Å": ["4.9192 0.0000 0.0000", "-2.4596 4.2602 0.0000", "0.0000 0.0000 5.4160"], "supercell_matrix": [[-2, 1, 0], [-2, -3, 0], [2, 1, 2]], "nearest_image_Å": 13}, "run_times": ["a rough start in PBEsol or PBEsol+U, an HSE06 relaxation, and the couplings in HSE06 and then in the three other methods, in VASP (144 atoms): 4,482 s on 16 vCPUs (Intel Xeon)."]}